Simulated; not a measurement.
{"formula": "SrCa(O2)2", "space_group": "C2", "property": "Seebeck coefficient against doping and temperature", "of": {"carriers": "holes"}, "method": {"name": "Boltzmann equation at a constant relaxation time, on HSE06's bands with spin–orbit coupling, as our own script fitted them to its levels and r²SCAN's", "program": "The DFT code and BoltzTraP2 26.3.1"}, "notes": ["BoltzTraP2 interpolated the bands from 558 k-points that symmetry leaves distinct, and misses further points near the edges by about 1 meV.", "Each mass is that of one parabolic band with as many holes and the same conductivity or Seebeck coefficient.", "The values without an axis are for grains of all orientations side by side. In so low a symmetry the axes are the conductivity's principal ones, which are found anew at each doping and temperature.", "While one sign of carrier conducts, the coefficient depends on how the relaxation time changes with energy, and not on its length. The second set of values has scattering in proportion to the density of states, which in doped crystals missed measurements by more, nearly always falling short, and sometimes had the wrong sign.", "Doping only moves the Fermi level in the static crystal's bands, which is crude at 10²¹ per cm³. Phonon drag and polarons are left out, and whether the crystal can be so doped or so heated isn't calculated.", "The remaining notes are on the crystal's structure and ground state.", "The gap in r²SCAN is typically 20 to 30% too narrow, by our tests."], "caution": "Some of these results are doubtful; see the notes after them.", "values": {"net_doping_per_cm3": [1e+18, 1e+19, 1e+20, 1e+21], "seebeck_coefficient_microvolt_per_K": {"300 K": [581, 384, 196, 82], "600 K": [714, 516, 324, 169], "900 K": [810, 612, 416, 236]}, "seebeck_coefficient_with_scattering_by_density_of_states_microvolt_per_K": {"300 K": [520, 323, 140, -8], "600 K": [620, 422, 228, 53], "900 K": [696, 498, 301, 115]}, "seebeck_coefficient_by_axis_microvolt_per_K": {"best conducting": {"300 K": [582, 385, 197, 80], "600 K": [708, 511, 318, 160], "900 K": [796, 598, 402, 221]}, "second": {"300 K": [581, 384, 199, 87], "600 K": [715, 517, 324, 161], "900 K": [800, 602, 406, 222]}, "third": {"300 K": [575, 378, 189, 78], "600 K": [738, 540, 350, 218], "900 K": [867, 669, 474, 298]}}, "conductivity_over_relaxation_time_1e18_per_ohm_m_s": {"300 K": [0.016, 0.16, 1.6, 11], "600 K": [0.011, 0.11, 1.1, 8.3], "900 K": [0.0071, 0.071, 0.7, 6.1]}, "conductivity_over_relaxation_time_by_axis_1e18_per_ohm_m_s": {"best conducting": {"300 K": [0.031, 0.31, 3.0, 22], "600 K": [0.021, 0.21, 2.0, 15], "900 K": [0.013, 0.13, 1.2, 11]}, "second": {"300 K": [0.011, 0.11, 1.0, 7.9], "600 K": [0.0076, 0.076, 0.73, 5.7], "900 K": [0.0048, 0.048, 0.47, 4.0]}, "third": {"300 K": [0.0069, 0.069, 0.66, 4.0], "600 K": [0.0047, 0.047, 0.46, 3.7], "900 K": [0.0037, 0.037, 0.37, 3.5]}}, "fermi_level_below_the_valence_band_top_eV": {"300 K": [-0.11, -0.05, 0.02, 0.14], "600 K": [-0.29, -0.17, -0.05, 0.09], "900 K": [-0.53, -0.35, -0.17, 0.02]}, "conductivity_mass_in_electron_masses": {"300 K": [1.7, 1.7, 1.8, 2.5], "600 K": [2.6, 2.6, 2.7, 3.4], "900 K": [4.0, 4.0, 4.1, 4.6]}, "seebeck_mass_in_electron_masses": {"300 K": [2.0, 2.0, 2.0, 2.8], "600 K": [2.8, 2.8, 2.9, 3.6], "900 K": [3.9, 3.9, 3.9, 4.3]}, "highest_power_factor_over_relaxation_time_1e10_W_per_m_K2_s": {"300 K": 7.5, "600 K": 24, "900 K": 34}, "doping_at_that_power_factor_per_cm3": {"300 K": 1e+21, "600 K": 1e+21, "900 K": 1e+21}, "seebeck_coefficient_at_that_power_factor_microvolt_per_K": {"300 K": 82, "600 K": 169, "900 K": 236}, "with_a_coefficient_of_at_least_100_microvolt_per_K": {"highest_power_factor_over_relaxation_time_1e10_W_per_m_K2_s": {"300 K": 6.6}, "doping_at_that_power_factor_per_cm3": {"300 K": 3e+20}, "seebeck_coefficient_at_that_power_factor_microvolt_per_K": {"300 K": 127}}, "gap_of_these_bands_eV": 5.1}, "structure": {"cell": {"a": 7.008, "b": 3.729, "c": 7.229, "beta": 118.41}, "sites": [["Sr", "2a", 0, 0, 0], ["Ca", "2b", 0, 0.2978, 0.5], ["O", "4c", 0.2298, -0.0021, 0.8198], ["O", "4c", 0.2502, 0.7995, 0.6507]], "relaxed_in": "r²SCAN", "starting_structure": "a calculated one from the Open Quantum Materials Database"}, "ground_state": {"method": "r²SCAN", "program": "dft", "energy_above_hull_meV_per_atom": 18, "magnetic_order": "none"}, "notes_on_the_results": {"notes": ["The bands are r²SCAN's, corrected by a fit to HSE06's own levels at 89 k-points. Near the edges the fit misses a point that is left out of it by about 8 meV, on average.", "The bands have a gap of 5.10 eV, against a gap of 3.58 eV in r²SCAN with spin–orbit coupling.", "Within 0.3 eV of their top, the valence bands have maxima at the zone-boundary point k = (1, 0, 0) (one valley), at a point near k = (0, 0.47, 0.5) (2 valleys, with one spin, 0.28 eV lower) and at the zone-boundary point k = (0.5, 0.5, −0.5) (one valley, with one spin, 0.29 eV lower). Here k is in the reciprocal axes of the conventional cell. Valleys with a barrier of under 15 meV between them count as one. Where the coupling parts the spins, a valley that is named for a point may lie beside it.", "The highest power factor is sought among the dopings of 10¹⁷ to 10²¹ per cm³ that give the coefficient the carriers' own sign, and leave the Fermi level within 0.5 eV of the gap. At 300, 600 and 900 K it is still rising at one of those limits. At 300 K its coefficient is under 100 μV/K in size, so the carriers' own conduction of heat would leave a poor thermoelectric."], "on_the_method": {"known_error": "In our only tests with gaps over 1 eV in r²SCAN, on three oxides and TiCoSb, whose gaps reach 2.2 eV, it fell short of all 14 measured coefficients, typically by a third."}}, "run_times": {"this_property": ["r²SCAN+SOC single point with band energies, 4 runs (6 atoms, 120 k-points): from 16 s (bands at 151 k-points) to 38 s (bands at 190 k-points) on 16 vCPUs, summing to 89 s.", "r²SCAN+SOC single point with band energies, 3 runs (6 atoms, 120 k-points): from 16 s (bands at 12 k-points) to 19 s (bands at 21 k-points) on 4 vCPUs (AMD EPYC), summing to 53 s.", "Gaussian-process model of a hybrid's correction to the bands, 4 runs: 5 to 6 s each on 4 vCPUs (AMD EPYC), summing to 22 s.", "HSE06+SOC single point with band energies, 3 runs (6 atoms, 64 k-points, light settings): from 38 s to 56 s (both of those: bands at 20 k-points) on 16 vCPUs (AMD EPYC), summing to 2.5 min.", "BoltzTraP2, band interpolation and Boltzmann transport (6 atoms, 12 bands, 558 irreducible k-points): 18 s on 4 vCPUs (AMD EPYC).", "BoltzTraP2, band interpolation and search for valleys (6 atoms, 12 bands, 558 irreducible k-points): 10 s on 4 vCPUs (AMD EPYC).", "Together these used 70 vCPU-minutes."]}}